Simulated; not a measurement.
{"formula": "Sr2Pt3SnGe4", "space_group": "P-4m2", "property": "optical response and colour of a metal", "method": {"name": "r²SCAN", "program": "dft", "known_error": "In our tests on 21 metals, its reflectance near 633 nm missed the measured one by 4 percentage points in the median, but by 19 to 28 in copper, TiN and AuAl₂, and in an earlier test by 38 in VN."}, "notes": ["The spectrum is that of independent particles, without local fields or spin–orbit coupling. The free electrons' damping isn't calculated, but taken as 0.1 eV. The transitions between bands are smeared by 0.1 eV, and their lifetimes, which would smooth peaks and dips, are left out.", "A reflectance is a flat surface's at normal incidence, and the colour is that of its mirror reflection in daylight. They and ε are means over polarisations. The film is free-standing and has that mean ε, and the sunlight is AM1.5G. The sphere is far smaller than the wavelength, and a value for a range is a mean over photon energy.", "The lowest plasmon is taken as the first energy at which ε₁ rises through zero with an ε₂ under 2, or under 5 if that zero is sharp. The strongest peak of energy loss can lie far higher. Over 8 eV ε₁ often grazes zero, so the plasmon can be many eV wide, and another zero could have counted. Its energy hasn't been tested against measurement."], "values": {"unscreened_plasma_energy_of_free_electrons_eV": 4.34, "least_unscreened_plasma_energy_over_polarisations_eV": 2.66, "polarisation_of_plasmon_and_onset": "across c", "lowest_plasmon_eV": 13.68, "interband_onset_eV": null, "reflectance_percent": {"450 nm": 45, "550 nm": 54, "633 nm": 54, "650 nm": 55}, "permittivity_at_633_nm": {"ε1": -2.7, "ε2": 16}, "interband_ε2": {"0.5 eV": 78, "0.75 eV": 45, "1 eV": 28, "1.25 eV": 17, "1.5 eV": 19, "2 eV": 16, "3 eV": 10, "5 eV": 7.9}, "plasmonic_quality_−ε1/ε2_at_633_nm": 0.17, "colour_CIELAB": {"L*": 78, "a*": -2, "b*": 8, "C*": 8}, "sunlight_absorbed_by_an_opaque_piece_percent": 41, "daylight_through_a_10_nm_film_percent": 30, "width_of_hyperbolic_range_eV": 0.0, "absorption_of_a_small_sphere_in_water_um2_per_um3": {"400 to 700 nm": 21, "700 to 1350 nm": 6.5}, "mean_interband_ε2_from_800_to_2500_nm": 34}, "structure": {"cell": {"a": 4.412, "c": 10.645}, "sites": [["Sr", "2g", 0, 0.5, 0.2607], ["Pt", "1a", 0, 0, 0], ["Pt", "2g", 0, 0.5, 0.6147], ["Sn", "1b", 0.5, 0.5, 0], ["Ge", "1c", 0.5, 0.5, 0.5], ["Ge", "1d", 0, 0, 0.5], ["Ge", "2g", 0, 0.5, 0.8474]], "relaxed_in": "r²SCAN", "starting_structure": "a calculated one from the Alexandria database"}, "ground_state": {"method": "r²SCAN", "program": "dft", "energy_above_hull_meV_per_atom": 46, "magnetic_order": "none"}, "notes_on_the_results": {"notes": ["The free electrons' plasma energy is 4.34 eV (5.0 across c and 2.7 along c). The plasmon is given for light polarised across c, where the crystal conducts best. That polarisation's ε₁ first rises through zero at 3.05 eV, but with an ε₂ of 8.6 that is too damped to count as a plasmon. The lowest zero that is sharp, or has little loss, is the plasmon at 13.68 eV.", "For light polarised across c, the ε₂ of the transitions between bands is already over 1 at 0.3 eV, the lowest energy that is looked at, so no onset is given. A clear window, in which it stays under 1 just above the plasmon, is looked for only where the plasmon lies under 5 eV.", "At 633 nm, by axis, ε is −4.3 + 17i across c and 0.38 + 16i along c. Depending on the polarisation, it reflects 56% across c and 49% along c, a contrast of 7 points.", "The absorption of a small sphere of it in water has no strong, clear peak between 0.5 and 5 eV, but rises to 61 μm² per μm³ by 5 eV. The sphere's plasmon needs ε₁ near −3.5 and a small ε₂.", "From 1.91 eV to 3.04 eV, ε₁ is negative for one polarisation and positive for another, and that is the widest of several such stretches. But to count as hyperbolic it has to be larger in size than ε₂ in both, and no such range is 0.05 eV wide. Within that stretch it comes nearest at 2.60 eV, where ε is −2.5 + 9.6i across c and 1.7 + 13i along c."]}, "run_times": {"this_property": ["r²SCAN single point with independent-particle optics (10 atoms, 294 k-points, 147-point k-mesh for the optics, 159 bands, k·p interpolation between the k-points): 2.4 min on 4 vCPUs (Intel Xeon)."]}}